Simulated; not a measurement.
{"formula": "La2FePtN", "space_group": "P4/mmm", "property": "altermagnetism and spin splitting", "method": {"name": "r²SCAN", "program": "dft", "known_error": "Its classing of a given order agreed with a second analysis for all 137 antiferromagnets in our tests, so it is as sure as the calculated order and structure."}, "notes": ["In the calculated order, spins are opposed in all of the Fe–Fe pairs at 3.68 Å and in none at 5.24 Å. The real crystal's pattern can be another.", "The values leave out spin–orbit coupling.", "The remaining notes are on the crystal's structure and ground state.", "r²SCAN can give a metal moments that are too large, or that the real one lacks, and can choose the wrong order.", "r²SCAN puts the magnetic metals Cr, Fe and Co too low in energy beside many of their compounds, so this crystal's energy above the hull may be too high."], "structure": {"cell": {"a": 5.24, "c": 3.68}, "sites": [["La", "2e", 0, 0.5, 0.5], ["Fe", "1a", 0, 0, 0], ["Pt", "1c", 0.5, 0.5, 0], ["N", "1b", 0, 0, 0.5]], "relaxed_in": "r²SCAN", "starting_structure": "a calculated one from the Alexandria database"}, "values": {"is_altermagnet": false, "largest_spin_moment_within_a_sphere_μB": 2.22}, "ground_state": {"method": "r²SCAN", "program": "dft", "energy_above_hull_meV_per_atom": 127, "magnetic_order": "antiferromagnetic"}, "notes_on_the_results": {"notes": ["It isn't an altermagnet, since a translation takes one spin's atoms to the other's, which makes the two spins' bands the same at every k-point. None of the orders that were searched is one."]}}